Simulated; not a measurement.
{"formula": "NiZn3", "space_group": "I4/mmm", "property": "electric field gradients and quadrupole couplings", "method": {"name": "r²SCAN", "program": "our DFT code", "known_error": "In our tests on 74 crystals, 83 quadrupole couplings of various elements lay typically 10% from the measured ones, and within 25% four times in five, though small ones can be far off."}, "notes": ["The gradients are for atoms at rest. Vzz is the tensor's principal value of largest size. A coupling is the size of eQVzz/h, for the isotope's tabulated quadrupole moment Q (Stone, IAEA, INDC(NDS)-0833, 2021). A site's number counts its element's sites in the structure's order.", "The gradient at Ni is less sure than the known error says. In our repeats of gradients over 0.3 × 10²¹ V/m² that passed our other checks, our DFT code's and VASP's sizes differed by over a quarter at 17 of 48 sites of Ni and 12 of 44 of Ir, against 4% of all others."], "caution": "Some of these results are doubtful; see the notes after them.", "structure": {"cell": {"a": 3.686, "c": 14.79}, "sites": [["Ni", "4e", 0, 0, 0.1232], ["Zn", "4c", 0, 0.5, 0], ["Zn", "4d", 0, 0.5, 0.25], ["Zn", "4e", 0, 0, 0.3742]], "relaxed_in": "r²SCAN", "starting_structure": "a calculated one from the Alexandria database"}, "values": {"sites": {"Ni": {"Vzz_1e21_V_per_m2": -0.01}, "Zn1": {"Vzz_1e21_V_per_m2": 2.61, "asymmetry": 0.26, "Vzz_axis": "at right angles to c", "isotope": "67Zn", "quadrupole_coupling_size_MHz": 7.69, "highest_NQR_line_MHz": 2.28}, "Zn2": {"Vzz_1e21_V_per_m2": -1.46, "asymmetry": 0.0, "Vzz_axis": "along c", "isotope": "67Zn", "quadrupole_coupling_size_MHz": 4.3, "highest_NQR_line_MHz": 1.29}, "Zn3": {"Vzz_1e21_V_per_m2": 2.98, "asymmetry": 0.0, "Vzz_axis": "along c", "isotope": "67Zn", "quadrupole_coupling_size_MHz": 8.8, "highest_NQR_line_MHz": 2.64}}}, "ground_state": {"method": "r²SCAN", "program": "our DFT code", "energy_above_hull_meV_per_atom": 38, "magnetic_order": "none"}, "notes_on_the_results": {"notes": ["At Ni, a coarser mesh of k-points may change the gradient by up to a quarter, or by 0.04 × 10²¹ V/m² where it is small.", "At Ni the asymmetry comes out as 0.00, and 61Ni's coupling and highest NQR line as 0.033 and 0.017 MHz. Only Vzz is given as a value, and it shows only that the gradient is near zero, since in a metal so small a one may be mostly the k-mesh's noise.", "The remaining notes are on the crystal's structure and ground state.", "Another structure of this formula, one from the Materials Project in space group I4/mmm too but with its atoms arranged differently, lies 5 meV per atom below the crystal."]}, "run_times": {"this_property": ["Our DFT code, r²SCAN single point with electric field gradients (8 atoms, 4,096 k-points): 16 s on 16 vCPUs (Intel Xeon).", "Our DFT code, r²SCAN single point with electric field gradients (8 atoms, 1,728 k-points): 40 s on 4 vCPUs (Intel Xeon).", "Together these used 6.9 vCPU-minutes."]}}